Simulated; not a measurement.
{"property": "XPS core-level shifts at a defect", "host": "germanium", "formula": "Ge", "space_group": "Fd-3m", "defect": "Bi on a site of Ge", "symbol": "Bi_Ge(+1)", "charge": 1, "series": ["Core-level shifts of the host's atoms around a guest on a site of Ge in germanium"], "method": "Every value is calculated by DFT, and not measured, in the plane-wave PAW program VASP 6.6.1. The cell has 216 sites, on the measured lattice (at 298 K, doi:10.1107/S0021889875010965), with one mean-value k-point, a cutoff of 410 eV, a finer grid for the density than usual and the PAW files Bi_d and Ge_GW. The Ge that gets a hole has Ge_d_GW instead, whose d shell is in the valence, both with the hole and without, but not in the relaxation or the table of atoms. The start is the lowest state of this charge in an earlier search of many sites, shapes and spins, in r²SCAN and HSE06. Its relaxation is in the meta-GGA r²SCAN, as a closed shell. That state's bonds, charges and core levels are used to choose at most three atoms, within 5.5 Å of the defect. On that structure, r²SCAN, the screened hybrid HSE06 and the GGA PBEsol give each one's binding energy as the difference of two total energies (ΔSCF), without and with a whole core hole. Its electron leaves the cell, the valence electrons relax, and the atoms and the other core electrons are held. The hole has no spin, and there is no spin–orbit coupling. Such an energy holds a constant of the PAW file, so only its shift is given, from a reference in the same supercell. Our own code aligns each cell with the perfect one by its far atoms' core levels, and takes out the potential of a charged defect's images, as Kumagai and Oba's point charges (Phys. Rev. B 89, 195205) in the crystal's calculated static permittivity. Bader charges are from critic2, with the smooth valence density summed in the whole density's basins, so they can differ from all-electron ones. The warm-ups start from neutral atoms' density, which in a charged cell draws a harmless warning from VASP's mixer (BRMIX).", "definitions": "A positive shift is to a higher binding energy. It's that between two peaks of one sample, with one Fermi level, in the limit of few defects. A defect that moves the Fermi level also moves all the peaks together, which isn't counted. A charged defect's own potential is counted, with no screening by free carriers or by a nearby defect of the other sign. The initial-state part is from the Kohn–Sham core level in the ground state, and the screening part is the rest, which is negative where the electrons screen the hole better than at the reference. The final state is the one that an SCF with a closed shell reached, and there are no satellites, widths or intensities. Few atoms lie beside a dilute defect, so a shift doesn't show that its peak could be seen. A small v is a vacancy.", "lab_check": "This method missed its lab check, whose mark was a mean miss of 25%. On 36 shifts of a host's atom with one or two known bonds changed, r²SCAN's mean miss was 0.63 eV, or 56% of the measured shifts' mean size (59% in HSE06 and 52% in PBEsol). Of the 34 that were measured at 0.3 eV or more, it gave 33 the right sign and 1 almost no shift, but it gave the smaller shift of Si–H in silicon the wrong sign. All are lines of O, C, Si, Ge or As, so no metal's line was checked, and none was measured at a lone defect in a bulk crystal. They are of the same bond at a surface, at an interface or in a film, where its strain, screening and charge differ. Our shift was too large in 13 of the 14 where our defect was charged (mostly O–H), and too small in 15 of the 22 where it was neutral. On 6 shifts between two forms of a guest, mostly in heavily doped or implanted samples, r²SCAN's mean miss was 2.55 eV (89%), with every sign right. Most of that miss is from two shifts in SiO₂ between forms of opposite charge, which it made about 2.5 times too large.", "known_error": "In our tests in r²SCAN, a cell about twice as large moved 35 shifts at 16 charged defects by a mean 0.02 eV (1.5% of their mean size) and at most 0.08, and 12 shifts at 6 neutral ones by a mean 0.04 eV (6%) and at most 0.15, at a deep defect in silicon. A cutoff of 600 eV with harder PAW files for the light elements moved 20 shifts by a mean 0.01 eV (0.7%). Like atoms' core levels in the perfect cells differ by up to 0.04 eV, and mostly by under 0.01, so a shift of under 0.1 eV means little. Searching 61 defects again, with three times the random moves, found a lower state at 7 of their 183 stable charges (4%).", "notes": ["Bi's own line isn't given, as this defect is the reference for Bi's other forms in this crystal.", "With one k-point, atoms that should be alike beside a deep defect in silicon can differ in their places and shifts, and the most shifted of them is the one given. This host's narrow gap probably gives it the same error."], "lines": [{"line": "Ge 2p", "atom": "Ge2", "which": "the Ge whose bonds the defect changes most, or one of several such, which is on or near a site of its own, 2.7 Å from the nearest part of the defect", "neighbours_in_r²SCAN": "3 Ge at 2.44 Å and 1 Bi at 2.68 Å", "Bader_charge_in_r²SCAN_e": -0.01, "against": "the line of Ge in the perfect crystal", "shift_eV": {"r²SCAN": 0.35, "HSE06": 0.37, "PBEsol": 0.32}, "agreement_between_methods": "The three methods agree on the sign. They span 0.05 eV, or 14% of their mean size.", "parts_in_r²SCAN_eV": {"initial_state": 0.4, "screening": -0.05}, "alignment_and_images_included_in_r²SCAN_eV": 0.19, "reference_sites_in_r²SCAN": [{"neighbours": "4 Ge at 2.45 Å", "Bader_charge_e": 0.0}]}], "structure_in_r²SCAN": {"shape": "One Bi lies on a 4-fold site of Ge, with 4 Ge at 2.68 to 2.69 Å.", "largest_force_eV_per_Å": 0.03, "triplet_above_the_closed_shell_at_this_structure_and_k_point_eV": 0.67, "nearest_and_most_shifted_atoms": {"columns": "atom, x, y and z (Å from the defect's middle), Bader charge (e), and initial-state shift (eV; Ge 2p) from its own site in the perfect crystal, or for one of the defect's own atoms from its reference. The initial-state shifts of Ge are rough here, with the d shell frozen, which has moved them by up to 0.6 eV, or more than their size", "rows": ["Bi1 0.000 0.000 0.000 +0.04 –", "Ge2 -1.542 1.553 -1.552 -0.01 +0.40", "Ge3 1.552 1.552 1.543 -0.01 +0.40", "Ge4 1.553 -1.542 -1.552 -0.01 +0.40", "Ge5 -1.550 -1.551 1.552 -0.01 +0.40", "Ge6 -2.868 -2.869 -0.018 +0.01 +0.23", "Ge7 -2.868 0.018 2.869 +0.01 +0.23", "Ge8 0.019 -2.869 2.869 +0.01 +0.23", "Ge9 -2.866 -0.011 -2.874 +0.01 +0.22", "Ge10 -2.866 2.874 0.012 +0.01 +0.22", "Ge11 -0.011 -2.866 -2.874 +0.01 +0.22", "Ge12 2.874 -2.866 0.012 +0.01 +0.22", "Ge13 2.874 -0.011 2.867 +0.01 +0.22", "Ge14 -0.011 2.874 2.867 +0.01 +0.22", "Ge15 2.875 2.875 -0.023 +0.01 +0.22", "Ge16 2.875 0.024 -2.875 +0.00 +0.22"]}, "primitive_cell_Å": ["0.0000 2.8289 -2.8289", "-2.8285 -2.8288 0.0000", "0.0000 2.8289 2.8289"], "supercell_matrix": [[3, 6, 3], [3, 0, 3], [3, 0, -3]], "nearest_image_Å": 17}, "run_times": ["r²SCAN relaxation in VASP, with core levels and a triplet's single point (216 atoms): 1,741 s on 16 vCPUs (AMD EPYC).", "r²SCAN relaxation of the perfect cell in VASP, with core levels (216 atoms): 403 s on 16 vCPUs (AMD EPYC).", "r²SCAN single point in VASP, and its Bader charges in critic2, 2 runs (216 atoms): 897 to 1,126 s each on 16 vCPUs (AMD EPYC).", "r²SCAN single points without a core hole and with each, in VASP, from a semilocal warm-up, 2 runs (216 atoms): 1,164 to 1,184 s each on 16 vCPUs (AMD EPYC).", "HSE06 single point without a core hole, in VASP, from a semilocal warm-up, 3 runs (216 atoms): 1,335 to 2,603 s each on 16 vCPUs (AMD EPYC, Intel Xeon).", "HSE06 single point with a core hole, in VASP, from a semilocal warm-up, 2 runs (216 atoms): 1,820 to 1,995 s each on 16 vCPUs (AMD EPYC).", "PBEsol single points without a core hole and with each, in VASP, from a semilocal warm-up, 2 runs (216 atoms): 362 to 379 s each on 16 vCPUs (AMD EPYC).", "PBEsol single point without a core hole, in VASP, from a semilocal warm-up (216 atoms): 180 s on 16 vCPUs (AMD EPYC)."]}